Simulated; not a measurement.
{"fragment": "cyclo[CH(SiH2)CHCHCHCH]", "formula": "SiC5H7", "face": "HfSi(210)", "about": "Part of a network of reactions for the thermal atomic layer deposition of HfSi on itself. The slab was cut from the crystal at rev-vdW-DF2's lattice (a = 6.878, b = 3.778, c = 5.234 Å), and is 6.0 Å thick, with its lowest 42% of atoms held and Si outermost. In rev-vdW-DF2 it had the lowest surface energy of 39 endings of 9 low-index faces that aren't polar, each in its smallest cell, at chemical potentials midway between those of the film's equilibria with its two neighbouring solids. In rev-vdW-DF2's tests of this slab with Cl, CO and an adatom, a finer k-mesh than the energies' moved an energy of adsorption by up to 0.004 eV (0.2%), a wider cell (where the site was the same) by 0.009 eV (0.5%), and more held layers by 0.07 eV (4.1%), where the percentages are of those energies' mean size.", "method": "Plane-wave PAW DFT. rev-vdW-DF2 made the structures and vibrations, from starts that learned potentials proposed, and r²SCAN+rVV10, optB88-vdW and RPBE are single points on those structures. optB88-vdW is close kin to rev-vdW-DF2, so their agreement shows little, and RPBE has no dispersion, so it binds large fragments too weakly. A star marks what is adsorbed. Each fragment is alone in its cell on a clean face, where a film that grows is crowded and rough. Energies are electronic, with no zero-point energy unless they say so. The slab is Hf24Si24, with its lowest 20 atoms held, in a cell of 1.07 nm² by 22.5 Å, with a dipole correction. Its k-mesh is 2×2 shifted for structures and 3×3 for energies, which are extrapolated from a Gaussian smearing of 0.2 eV. Each energy had a search for lower electronic states. rev-vdW-DF2's also tested for a magnet, and the other methods have spin only where it found one. Free molecules and solids were relaxed in rev-vdW-DF2 too, in cells and meshes of their own, and each method has one cutoff for them and the slab. Atoms count as bonded within 1.22 times the sum of their covalent radii plus 0.1 Å, and hollows of different stacking aren't told apart. Wavenumbers are with the slab held still, so by the reduced mass the stretch of a bond to one of its atoms is too low, by up to about half where that atom is much the lighter.", "search": "The learned potential PET-MAD relaxed 112 starts, which were made by docking it at random sites. It then tried 96 changes to the lowest. Another learned potential relaxed 144 more starts. DFT relaxed 5 of the proposed structures.", "known_errors": ["Against 9 binding energies of H, O and small molecules on Ru, Rh and Ir, derived from measurements, the mean absolute error was 0.33 eV (29% of the mean size) in rev-vdW-DF2, 0.49 (43%) in r²SCAN+rVV10, 0.33 (29%) in optB88-vdW and 0.29 (25%) in RPBE. In rev-vdW-DF2, all of them were too strong. RPBE's error is mostly that of NH₃ and two alkanes, which it binds too weakly or not at all. In rev-vdW-DF2, 7 differences between them of over 0.2 eV (0.61 on average) were 25% off, and 100% had the right sign. So rev-vdW-DF2 missed our pass mark (0.2 eV and 25%, with differences under 50% off and 85% right in sign). Trends between faces are barely tested. No measured case had a halogen, a precursor or a large ligand, or was on Mo or a compound.", "A random 75 early fragments were searched again, about three times as hard and from another seed. In rev-vdW-DF2 that found a state over 0.1 eV lower (3% of a mean formation energy) in 6 of them, by at most 0.8 eV. The larger ones among them had had about 50 to 65 starts on PET-MAD, where later ones have 112."], "first_starts_that_became_something_else_on_PET-MAD": {"[CH]1[CH][CH]2[SiH2][CH]2[CH]1*": 10, "cyclo[C(SiH2)CHCHCHCH]* + H*": 1}, "formation_energy_eV": {"reaction": "SiH4(g) + 5 CH4(g) → cyclo[CH(SiH2)CHCHCHCH]* + 8.5 H2(g)", "rev-vdW-DF2": 4.39, "r²SCAN+rVV10": 5.14, "optB88-vdW": 4.51, "RPBE": 6.61, "range": "2.22 eV, 43% of their mean size (0.75 eV without RPBE)", "signs": "agree"}, "in_rev-vdW-DF2": {"bonded": "Si to 2 Hf and 1 Si; H to 1 Hf; C to 1 Si; C to 2 Hf; C to 1 Hf", "bonds_to_the_slab_Å": {"Si1–Hf(s)": [2.75, 3.01], "Si1–Si(s)": [2.75], "H3–Hf(s)": [2.1], "C6–Si(s)": [1.95], "C8–Hf(s)": [2.6, 2.67], "C10–Hf(s)": [2.43]}, "own_bonds_Å": {"Si1–H2": 1.51, "Si1–H3": 1.62, "Si1–C4": 1.95, "C4–C6": 1.54, "C6–C8": 1.53, "C8–C10": 1.45, "C4–C12": 1.51, "C10–C12": 1.38}, "bader_charge_e": -1.43, "bader_charges_e": {"Si1": 1.48, "C4": -0.56, "C6": -0.55, "C8": -0.36, "C10": -0.2, "C12": -0.08}, "work_function_eV": {"clean": 4.4, "with_it": 4.12}, "d_band_centre_of_the_bonded_atoms_when_clean_eV": 1.42, "largest_move_of_a_slab_atom_Å": 0.19, "poses_and_their_eV_above_it_on_the_structures_mesh": [["Si to 2 Hf and 1 Si; H to 1 Hf; C to 1 Si; C to 2 Hf; C to 1 Hf", 0.0], ["Si to 2 Hf and 1 Si; H to 1 Hf (×2); C to 1 Hf", 0.02], ["Si to 2 Hf and 1 Si; H to 1 Hf; C to 1 Hf", 0.06], ["Si to 2 Hf and 1 Si; H to 1 Hf; C to 1 Hf and 1 Si; C to 1 Hf (×2)", 0.12], ["Si to 2 Hf and 1 Si; H to 1 Hf; C to 1 Hf", 0.23]], "structure_Å": "Si1 0.00 0.00 1.65; H2 -0.25 1.08 2.67; H3 1.61 0.15 1.63; C4 -0.09 -1.75 2.51; H5 0.22 -1.66 3.57; C6 0.82 -2.66 1.68; H7 1.87 -2.72 2.01; C8 0.11 -4.00 1.45; H9 0.62 -4.96 1.66; C10 -1.21 -3.80 2.03; H11 -1.98 -4.58 2.09; C12 -1.40 -2.49 2.44; H13 -2.34 -2.12 2.85; Hf(s) -1.12 -0.08 -0.86; Hf(s) 2.21 0.19 -0.38; Si(s) 0.63 -1.99 -0.14; Hf(s) 1.22 -4.79 -0.84; Hf(s) -1.70 -3.43 -0.32"}, "run_times": ["a search for a fragment's poses with the learned potential PET-MAD (61 atoms): 490 s on 16 vCPUs (AMD EPYC).", "relaxations with a learned potential, and not DFT (61 atoms): 19 s on one shared H100.", "rev-vdW-DF2 relaxation of a slab, 6 runs (48 to 61 atoms): 69 to 285 s each on 16 vCPUs (AMD EPYC, Intel Xeon).", "rev-vdW-DF2 single point on a slab, with a search for lower electronic states, 4 runs (48 to 61 atoms): 25 to 400 s each on 16 vCPUs (AMD EPYC, Intel Xeon).", "r²SCAN+rVV10 single point on a slab, with a search for lower electronic states, 2 runs (48 to 61 atoms): 90 to 111 s each on 16 vCPUs (AMD EPYC).", "optB88-vdW single point on a slab, with a search for lower electronic states, 2 runs (48 to 61 atoms): 43 to 50 s each on 16 vCPUs (AMD EPYC).", "RPBE single point on a slab, with a search for lower electronic states, 2 runs (48 to 61 atoms): 24 to 44 s each on 16 vCPUs (AMD EPYC, Intel Xeon).", "rev-vdW-DF2 force constants of an adsorbate by finite differences in the DFT code, 3 runs (61 atoms): 318 to 666 s each on 16 vCPUs (AMD EPYC, Intel Xeon)."]}